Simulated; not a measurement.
{"material": "amorphous Si₃N₄", "defect": "interstitial Ru", "method": "These results are calculated by density functional theory, in the hybrid HSE06 unless a key names another functional. The film is modelled by 6 periodic cells, with no surface, which were chosen from 32 for a low energy, a wide gap and few dangling bonds. First learned NEP potentials quenched them from the melt at about 20 K/ps and a chosen density, with springs against gas molecules, and the learned PET-MAD-S 1.6 annealed those. r²SCAN then aged each by keeping whichever of over 100 local disturbances lowered it, and r²SCAN+rVV10 relaxed it to zero stress. Plain r²SCAN then relaxed its atoms once more. Each site is a random hollow of a cell. The film only relaxes about the defect, and isn't melted or annealed with it, so an impurity that was there during growth may be bonded otherwise. The search can move the defect by a bond or more, and to another place at each charge. Our plane-wave PAW DFT code relaxed each charge at fixed volume and spin, first in r²SCAN (500 eV) from distorted starts and from the neighbouring charges' structures, and then in HSE06 (450 eV) from the best of those, at Γ. Spin–orbit coupling and zero-point motion are left out. Charged cells have Kumagai and Oba's correction, and vertical levels that of Gake et al., both in our own code, with the film's dielectric constants from perturbation theory in r²SCAN, at Γ in one to three of its cells.", "known_error": "In our tests, mostly on vacancies, H and main-group guests in oxides and nitrides, a site's thermodynamic level in HSE06 moved by 0.05 eV in VASP at the same structures (root mean square), by 0.2 in a cell four times as large, and by 0.2 with 60% more starts, which moved a mean of six sites by 0.1. Most hardly moved, and a few by 1 eV or more. Those starts moved HSE06's vertical levels by 0.4 eV, and formation energies in both HSE06 and r²SCAN by 0.2, apart from two sites in Si₃N₄. Where we compared them, HSE06's gaps of such cells lay from about 1.5 eV under measured ones (SiO₂ and AlN) to about 1 over (Nb₂O₅), so whether a level near an edge is in a real film's gap isn't settled.", "check_against_measurements": "We found no measured level of an identified defect in an amorphous nitride. In HSE06, eleven vertical levels in amorphous oxides were 0.9 eV from measured absorption, photoemission and detrapping energies (root mean square), which misses our bar of 0.6, though an absorption also has the attraction that these leave out. The error in a change was 1.2 eV, against 2.1 for predicting none. HSE06's thermodynamic levels in two silicate glasses failed against redox potentials in melts: under 80% of pairs were in order, and changes were worse than predicting none. A melt compensates each charge and these cells don't, and the errors follow the defect's charge, by about 1 eV for each unit.", "definitions": "A level is the Fermi level at which two relaxed charges are equal in energy, whatever barrier lies between them. A vertical level keeps the atoms of its first charge, and has no attraction between electron and hole. Each method's edges are its own highest filled and lowest empty levels of the same cell with nothing added. They can be tail states, and they and the film's own traps can lie on the miscoordinated atoms that a fast quench leaves. U is the level at which a charge gains an electron less that at which it loses one. It is given only at sites where every carrier is on or beside the defect, and the spin on the Ru changes in both steps with no bond between anions made or broken, so its mean needn't be the difference of the mean levels. A carrier counts as spread if under about half of it lies in a sphere of 15 atoms' volume. So small a cell can't hold a shallow, hydrogen-like state. A state with no unpaired electron is spin-restricted. Each method has its own state of each charge, which is the lowest that it found, except that one with a spread carrier has to be 0.7 eV lower to count, and one with a carrier trapped elsewhere 0.5 eV. Charges that weren't tried can be lower, as the film itself can trap further carriers. A bond is any contact within 0.45 Å of the covalent radii's sum that no third atom bridges at over 80°. Formation energies have the Fermi level at the method's own valence edge, and exchange atoms with hcp Ru. They leave out what the glass itself gained, where undoing the defect shows a gain. If the Ru held all the change, its formal valence would be the charge. An atom's spin or share is that in its Voronoi cell.", "charges_tried": ["+3", "+2", "+1", "0"], "charges_left_out_as_too_large_for_the_cell": ["+6", "+5", "+4"], "site": "3 of 6", "place_angstrom": [6.21, 7.83, 0.36], "the_host_cells_atoms_by_number_of_bonds_in_r2scan": {"N": {"2": 2, "3": 58, "4": 4}, "Si": {"4": 46, "5": 2}}, "structure_before_relaxing_made_from_the_r2scan_host": {"lattice_angstrom": [[10.363, -0.041, -0.136], [-0.044, 10.863, -0.003], [-0.137, -0.004, 10.615]], "positions_angstrom": {"N1": [3.04, 2.51, 8.43], "N2": [-0.09, 9.05, 1.24], "N3": [1.96, 9.87, 6.26], "N4": [-0.07, 11.38, 4.75], "N5": [0.28, 3.41, 8.57], "N6": [6.81, 1.57, 6.49], "N7": [0.49, 6.35, 8.91], "N8": [5.92, 7.85, 3.99], "N9": [4.31, 0.57, 6.84], "N10": [3.05, 3.86, 4.14], "N11": [4.93, 1.54, 4.39], "N12": [10.06, 4.34, 0.41], "N13": [9.51, 6.53, 1.94], "N14": [2.11, 1.58, 4.83], "N15": [7.26, 5.48, 0.38], "N16": [8.99, 7.84, 4.51], "N17": [4.69, 0.67, 9.92], "N18": [4.78, 9.0, 10.05], "N19": [0.64, 0.8, 7.42], "N20": [9.69, 5.72, 6.24], "N21": [2.15, 7.24, 5.91], "N22": [6.83, 2.34, 9.8], "N23": [4.6, 6.34, 0.4], "N24": [0.63, 3.12, 2.92], "N25": [9.13, 1.8, 0.97], "N26": [2.05, 4.66, 6.71], "N27": [8.69, 7.51, 9.84], "N28": [7.23, 5.23, 6.66], "N29": [8.1, 3.93, 2.38], "N30": [4.66, 8.51, 6.81], "N31": [4.69, 3.41, 6.43], "N32": [3.4, 6.92, 8.5], "N33": [0.88, 5.75, 4.14], "N34": [4.54, 5.79, 5.53], "N35": [4.69, 3.61, 0.44], "N36": [1.81, 2.39, 0.62], "N37": [10.05, 8.76, 7.19], "N38": [7.55, 8.2, 1.79], "N39": [2.55, 10.18, 0.77], "N40": [6.65, 3.65, 4.76], "N41": [8.69, -0.62, 2.88], "N42": [6.31, 1.79, 1.8], "N43": [3.6, 1.41, 2.37], "N44": [8.1, 1.71, 3.92], "N45": [7.56, 7.81, 6.54], "N46": [8.73, 0.95, 8.56], "N47": [0.87, 8.62, 3.64], "N48": [9.04, 2.95, 6.47], "N49": [3.75, 7.38, 2.89], "N50": [0.96, 0.48, 2.42], "N51": [7.62, 5.99, 4.08], "N52": [3.59, 9.48, 4.52], "N53": [2.67, 10.45, 8.66], "N54": [5.63, 10.14, 2.57], "N55": [8.56, 5.0, 8.76], "N56": [6.17, 7.05, 8.76], "N57": [2.23, 7.42, 0.35], "N58": [7.39, 10.55, 0.2], "N59": [5.56, 5.2, 2.7], "N60": [2.22, 4.71, 9.71], "N61": [8.18, 10.38, 5.86], "N62": [0.71, 9.08, 9.41], "N63": [2.53, 4.99, 1.76], "N64": [6.62, 9.94, 8.14], "Si65": [9.86, 1.98, 7.73], "Si66": [3.51, 10.14, 10.1], "Si67": [7.54, 6.21, 9.46], "Si68": [3.42, 2.16, 3.93], "Si69": [7.61, 0.29, 7.33], "Si70": [-0.07, 7.1, 3.56], "Si71": [3.61, 1.02, 8.36], "Si72": [1.25, 0.56, 5.87], "Si73": [4.93, 6.43, 3.76], "Si74": [6.28, 8.32, 7.52], "Si75": [5.98, 10.22, 9.72], "Si76": [1.0, 5.84, 5.91], "Si77": [5.22, 0.94, 2.8], "Si78": [3.81, 9.92, 6.21], "Si79": [7.52, 7.58, 3.44], "Si80": [2.05, 8.69, 4.9], "Si81": [8.7, 0.21, 4.36], "Si82": [7.75, 2.52, 5.39], "Si83": [1.98, 3.71, 8.28], "Si84": [2.07, 6.41, 9.5], "Si85": [8.74, 4.54, 7.14], "Si86": [10.15, 4.77, 9.37], "Si87": [2.92, 3.82, 0.46], "Si88": [9.01, 7.86, 0.9], "Si89": [2.27, 0.89, 1.43], "Si90": [0.0, 9.91, 2.71], "Si91": [6.99, 4.6, 3.44], "Si92": [5.61, 5.08, 0.93], "Si93": [0.8, 1.6, 3.7], "Si94": [5.21, 1.77, 6.05], "Si95": [1.71, 4.5, 3.22], "Si96": [7.26, 9.9, 1.81], "Si97": [1.07, 9.98, 7.97], "Si98": [3.63, 7.11, 6.8], "Si99": [0.2, 2.86, 1.2], "Si100": [5.88, 4.57, 6.0], "Si101": [3.42, 4.32, 5.73], "Si102": [7.94, 2.22, 2.23], "Si103": [5.66, 2.2, 0.15], "Si104": [3.22, 6.58, 1.46], "Si105": [8.75, 5.05, 1.27], "Si106": [8.83, 8.81, 6.04], "Si107": [4.71, 7.31, 9.63], "Si108": [1.38, 8.93, 0.37], "Si109": [10.0, 7.84, 8.69], "Si110": [8.15, 6.4, 5.68], "Si111": [8.03, 1.26, 10.16], "Si112": [4.7, 8.87, 3.36], "Ru113": [6.21, 7.83, 0.36]}}, "gap_in_hse06_ev": 4.19, "gap_in_r2scan_ev": 3.3, "levels": [{"charges": "+3/+2", "above_valence_edge_in_hse06_ev": -0.11, "below_conduction_edge_in_hse06_ev": 4.29, "above_valence_edge_in_r2scan_ev": -0.64, "notes_on_hse06": ["Here it lies below the valence edge, so charge +3 is at best metastable.", "Here a carrier lies mainly on the film's atoms beyond the defect's first neighbours at charge +3, in a trap that the film has anyway or that the defect made."]}, {"charges": "+2/+1", "above_valence_edge_in_hse06_ev": 0.83, "below_conduction_edge_in_hse06_ev": 3.35, "above_valence_edge_in_r2scan_ev": 0.21}, {"charges": "+1/0", "above_valence_edge_in_hse06_ev": 1.84, "below_conduction_edge_in_hse06_ev": 2.34, "above_valence_edge_in_r2scan_ev": 1.25}], "vertical_levels": [{"from_charge": "+2", "to_charge": "+1", "above_valence_edge_in_hse06_ev": 2.01, "below_conduction_edge_in_hse06_ev": 2.17}, {"from_charge": "+1", "to_charge": "+2", "above_valence_edge_in_hse06_ev": -0.16, "below_conduction_edge_in_hse06_ev": 4.35, "notes_on_hse06": ["Here it lies within the valence band."]}, {"from_charge": "+1", "to_charge": "0", "above_valence_edge_in_hse06_ev": 2.81, "below_conduction_edge_in_hse06_ev": 1.38}, {"from_charge": "0", "to_charge": "+1", "above_valence_edge_in_hse06_ev": 0.87, "below_conduction_edge_in_hse06_ev": 3.32}], "u_by_charge_in_hse06_ev": {"+1": 1.01}, "states_in_hse06": [{"charge": "+3", "unpaired_electrons": 1, "carriers": "some trapped elsewhere in the film", "formation_energy_in_r2scan_ev": 3.89, "correction_included_in_hse06_ev": 2.68, "bonds_of_the_added_Ru": "N at 2.12, N at 2.17, N at 2.19, N at 2.22, N at 2.29, N at 2.39 Å", "atoms_with_most_spin": [{"atom": "N22", "spin": 0.8, "from_the_added_atom_angstrom": 5.8, "bonds": "Si at 1.71, Si at 1.73 Å"}], "other_minima": [{"uncorrected_energy_over_this_in_hse06_ev": 0.37, "unpaired_electrons": 3}], "unpaired_electrons_tried_in_either_method": [1, 3, 5], "starts": {"HSE06": 4, "r²SCAN": 31}, "largest_force_ev_per_angstrom": 0.039, "relaxed_positions_of_atoms_that_moved_over_0.15_angstrom": {"N8": [5.89, 7.77, 3.67], "N22": [6.93, 2.43, 9.95], "N23": [4.7, 6.44, 0.5], "N54": [5.74, 10.16, 2.66], "Si79": [7.62, 7.51, 3.35], "Si96": [7.37, 10.01, 1.84], "Si112": [4.67, 8.97, 3.5], "Ru113": [5.42, 8.19, 1.55]}}, {"charge": "+2", "unpaired_electrons": 0, "carriers": "on or beside the defect", "lowest_of_the_charges_tried_at_fermi_levels": "below 0.83 eV", "formation_energy_in_r2scan_ev": 3.24, "correction_included_in_hse06_ev": 1.43, "bonds_of_the_added_Ru": "N at 2.12, N at 2.17, N at 2.19, N at 2.23, N at 2.29, N at 2.39 Å", "other_minima": [{"uncorrected_energy_over_this_in_hse06_ev": 0.34, "unpaired_electrons": 2}], "unpaired_electrons_tried_in_either_method": [0, 2, 4], "starts": {"HSE06": 2, "r²SCAN": 31}, "largest_force_ev_per_angstrom": 0.027, "relaxed_positions_of_atoms_that_moved_over_0.15_angstrom": {"N8": [5.89, 7.78, 3.68], "N13": [9.38, 6.59, 2.01], "N23": [4.7, 6.44, 0.5], "Si96": [7.36, 10.03, 1.82], "Si112": [4.68, 8.98, 3.51], "Ru113": [5.41, 8.2, 1.55]}}, {"charge": "+1", "unpaired_electrons": 1, "carriers": "on or beside the defect", "lowest_of_the_charges_tried_at_fermi_levels": "above 0.83 eV and below 1.84 eV", "formation_energy_in_r2scan_ev": 3.45, "correction_included_in_hse06_ev": 0.52, "bonds_of_the_added_Ru": "N at 2.12, N at 2.19, N at 2.24, N at 2.26, N at 2.38 Å", "atoms_with_most_spin": [{"atom": "Ru113", "spin": 0.73}], "other_minima": [{"uncorrected_energy_over_this_in_hse06_ev": 0.57, "unpaired_electrons": 3}], "unpaired_electrons_tried_in_either_method": [1, 3, 5], "starts": {"HSE06": 2, "r²SCAN": 19}, "largest_force_ev_per_angstrom": 0.039, "relaxed_positions_of_atoms_that_moved_over_0.15_angstrom": {"N8": [5.83, 7.77, 3.69], "N23": [4.66, 6.46, 0.5], "N49": [3.48, 7.19, 3.07], "Si73": [4.81, 6.33, 3.75], "Ru113": [5.41, 8.31, 1.41]}}, {"charge": "0", "unpaired_electrons": 0, "carriers": "on or beside the defect", "lowest_of_the_charges_tried_at_fermi_levels": "above 1.84 eV", "formation_energy_in_r2scan_ev": 4.7, "bonds_of_the_added_Ru": "Si at 2.14, N at 2.16, N at 2.19, N at 2.22, N at 2.28, N at 2.29 Å", "other_minima": [{"uncorrected_energy_over_this_in_hse06_ev": 0.34, "unpaired_electrons": 2}], "unpaired_electrons_tried_in_either_method": [0, 2, 4], "starts": {"HSE06": 3, "r²SCAN": 17}, "largest_force_ev_per_angstrom": 0.01, "relaxed_positions_of_atoms_that_moved_over_0.15_angstrom": {"N8": [5.7, 7.8, 3.63], "N23": [4.66, 6.49, 0.56], "N42": [6.32, 1.93, 1.76], "N49": [3.36, 6.98, 3.18], "N51": [7.46, 6.05, 4.1], "N52": [3.44, 9.39, 4.57], "N54": [5.93, 10.26, 2.54], "Si73": [4.82, 6.28, 3.78], "Si80": [1.92, 8.65, 5.01], "Si96": [7.43, 10.01, 1.79], "Si112": [4.13, 8.63, 3.22], "Ru113": [5.4, 8.43, 1.52]}}]}